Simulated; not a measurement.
{"formula": "Mg2(PO4)(OH)", "space_group": "Pnma", "property": "electric field gradients and quadrupole couplings", "method": {"name": "r²SCAN", "program": "dft", "known_error": "In our tests on 74 crystals, 83 quadrupole couplings of various elements lay typically 10% from the measured ones, and within 25% four times in five, though small ones can be far off."}, "notes": ["The gradients are for atoms at rest. Vzz is the tensor's principal value of largest size. A coupling is the size of eQVzz/h, for the isotope's tabulated quadrupole moment Q (Stone, IAEA, INDC(NDS)-0833, 2021). A site's number counts its element's sites in the structure's order.", "Our tests had no ²H. Where water or a CH₃, NH₃ or NH₄ group turns, a measured coupling is an average, and can be far smaller.", "The remaining notes are on the crystal's structure and ground state.", "A real form can lie above another if it is made at high pressure or temperature. DFT can also misrank two forms, as r²SCAN puts rutile above anatase, and hcp Co above bcc.", "The gap in r²SCAN is typically 20 to 30% too narrow, by our tests."], "caution": "Some of these results are doubtful; see the notes after them.", "structure": {"cell": {"a": 8.24, "b": 6.137, "c": 7.391}, "sites": [["Mg", "4a", 0, 0, 0], ["Mg", "4c", 0.177, 0.25, 0.4226], ["H", "4c", 0.4479, 0.25, 0.2348], ["P", "4c", 0.3237, 0.25, 0.8331], ["O", "4c", 0.0413, 0.25, 0.186], ["O", "4c", 0.3651, 0.25, 0.6268], ["O", "4c", 0.4803, 0.25, 0.9387], ["O", "8d", 0.2218, 0.0456, 0.8754]], "relaxed_in": "r²SCAN", "starting_structure": "a calculated one from the Materials Project"}, "values": {"sites": {"Mg1": {"Vzz_1e21_V_per_m2": 1.0, "asymmetry": 0.68, "Vzz_axis": "at 70° to its shortest bond (to O)", "isotope": "25Mg", "quadrupole_coupling_size_MHz": 4.82, "highest_NQR_line_MHz": 1.35}, "Mg2": {"Vzz_1e21_V_per_m2": 0.32, "asymmetry": 0.82, "Vzz_axis": "at 48° to its shortest bond (to O)", "isotope": "25Mg", "quadrupole_coupling_size_MHz": 1.55, "highest_NQR_line_MHz": 0.422}, "H": {"Vzz_1e21_V_per_m2": 4.25, "asymmetry": 0.06, "isotope": "2H", "quadrupole_coupling_size_MHz": 0.294, "highest_NQR_line_MHz": 0.225}, "P": {"Vzz_1e21_V_per_m2": -1.38, "asymmetry": 0.74}, "O1": {"Vzz_1e21_V_per_m2": 12.7, "asymmetry": 0.12, "isotope": "17O", "quadrupole_coupling_size_MHz": 7.84, "highest_NQR_line_MHz": 2.34}, "O2": {"Vzz_1e21_V_per_m2": 8.7, "asymmetry": 0.07, "isotope": "17O", "quadrupole_coupling_size_MHz": 5.39, "highest_NQR_line_MHz": 1.61}, "O3": {"Vzz_1e21_V_per_m2": 9.04, "asymmetry": 0.01, "isotope": "17O", "quadrupole_coupling_size_MHz": 5.59, "highest_NQR_line_MHz": 1.68}, "O4": {"Vzz_1e21_V_per_m2": 9.05, "asymmetry": 0.31, "isotope": "17O", "quadrupole_coupling_size_MHz": 5.6, "highest_NQR_line_MHz": 1.65}}}, "ground_state": {"method": "r²SCAN", "program": "dft", "energy_above_hull_meV_per_atom": 6, "magnetic_order": "none"}, "notes_on_the_results": {"notes": ["Where the asymmetry is near 1, Vzz's sign and axis say little.", "The remaining notes are on the crystal's structure and ground state.", "The crystal lies 6 meV per atom above another structure of this formula, one built by analogy with a form of Zn₂HPO₅, in space group Pnnm."]}, "run_times": {"this_property": ["r²SCAN single point with electric field gradients (36 atoms, 120 k-points): 10 s on 16 vCPUs (AMD EPYC)."]}}